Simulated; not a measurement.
{"formula": "Na2Pu2O7", "space_group": "C2/m", "property": "Bader charges", "method": {"name": "r²SCAN+U (U = 1 eV on Pu), with Bader's analysis of the density", "program": "our DFT code", "known_error": "In our tests on over 100 crystals, our DFT code's and VASP's mean charges of an element differed by 0.01 e in the median, and by about 0.3 e at most, in perchlorates, where our DFT code's match a calculation with all the electrons."}, "notes": ["Sites are numbered by element in the order of the structure's list, and are given only where an element's atoms differ by 0.05 e or more.", "A Bader charge is not an oxidation state: in a salt it's usually smaller, and in an alloy it also counts how the atoms share the space.", "Our own script averages the atoms' charges, and gives any maximum of the density on a bond between two like atoms of a non-metal or metalloid to those atoms.", "The values leave out spin–orbit coupling.", "The remaining notes are on the crystal's structure and ground state.", "With spin–orbit coupling a gap in r²SCAN+U is usually too narrow, so it needn't be nearer the real one than the gap without.", "r²SCAN+U can choose the wrong magnetic order, or give one to a crystal that really has none."], "caution": "The crystal's structure or ground state is in some doubt; see the notes after the results.", "structure": {"cell": {"a": 12.532, "b": 8.043, "c": 6.671, "beta": 110.96}, "sites": [["Na", "2a", 0, 0, 0], ["Na", "2b", 0, 0.5, 0], ["Na", "4h", 0, 0.248, 0.5], ["Pu", "4e", 0.25, 0.25, 0], ["Pu", "4i", 0.2572, 0, 0.5444], ["O", "4i", 0.1013, 0, 0.4377], ["O", "4i", 0.2846, 0, 0.9268], ["O", "4i", 0.4142, 0, 0.6354], ["O", "8j", 0.0957, 0.213, 0.9008], ["O", "8j", 0.2397, 0.285, 0.6936]], "relaxed_in": "r²SCAN+U (U = 1 eV on Pu)", "starting_structure": "a guess, made by putting other elements into another crystal's structure, and relaxing or resizing it with learned potentials"}, "values": {"mean_charges_e": {"Na": 0.91, "Pu": 2.66, "O": -1.02}, "charges_of_unlike_sites_e": {"Pu1": 2.77, "Pu2": 2.55, "O1": -0.98, "O2": -1.11, "O3": -1.02, "O4": -0.92, "O5": -1.09}, "mean_basin_volumes_Å3": {"Na": 8.9, "Pu": 14.3, "O": 15.8}}, "ground_state": {"method": "r²SCAN+U", "program": "our DFT code", "energy_above_hull_meV_per_atom": 0, "magnetic_order": "antiferromagnetic"}, "notes_on_the_results": {"notes": ["The remaining notes are on the crystal's structure and ground state.", "The ground state's moments on plutonium are the spins alone, without the orbital moments that spin–orbit coupling brings. The real moments on plutonium, and their order, may be quite different, or they may vanish.", "The ground state's band edges weren't searched for again with spin–orbit coupling, so its gap with that may be too wide."]}, "run_times": {"this_property": ["Our DFT code, r²SCAN+U single point with Bader charges (44 atoms, 72 k-points, spin-polarised): 2.5 min on 16 vCPUs (AMD EPYC)."]}}